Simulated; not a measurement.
{"formula": "CdSeCl", "space_group": "P2/m", "property": "refractive index and optical absorption", "method": {"name": "r²SCAN+rVV10 by independent particles, moved to HSE06's gap, without excitons, local fields, phonons or spin–orbit coupling", "program": "dft", "known_error": "In our tests on 54 crystals with direct gaps over 1.2 eV, it missed the refractive index measured below the gap by 3% on average, while Abbe numbers were about a quarter too high, and absorption near the edge was often only half the measured."}, "notes": ["Local fields, which are strong in a molecule or a molecular ion, would lower the index most along its bonds, and can halve the birefringence.", "The onsets share the error of HSE06's gap. In our tests on 150 semiconductors to which it gave 1 to 4 eV, HSE06 missed the measured gap by 0.3 eV on average, and was up to about 1 eV too narrow in ionic ones.", "Coordinates of k are in the reciprocal axes of the conventional cell.", "The remaining notes are on the crystal's structure and ground state.", "The gap in r²SCAN+rVV10 is typically 20 to 30% too narrow, by our tests."], "values": {"refractive_index_at_long_wavelengths": 2.18, "electronic_permittivity": 4.76, "refractive_index_at_589_nm": 2.32, "refractive_index_at_589_nm_by_polarisation": {"at 7° from c": 2.21, "along b": 2.26, "nearly perpendicular to the bc plane": 2.47}, "birefringence_at_long_wavelengths": 0.199, "birefringence_at_589_nm": 0.262, "abbe_number": null, "onset_of_direct_absorption_at_1_per_μm_eV": 2.65, "onset_above_band_gap_eV": 0.34, "onset_of_direct_absorption_at_10_per_μm_eV": 3.0, "direct_absorption_at_589_nm_per_μm": 0, "efficiency_of_an_ideal_solar_cell_0.5_μm_thick_by_direct_absorption_percent": 10.0}, "structure": {"cell": {"a": 5.505, "b": 4.226, "c": 7.071, "beta": 98.45}, "sites": [["Cd", "2m", 0.1939, 0, 0.291], ["Se", "2n", 0.2112, 0.5, 0.0699], ["Cl", "2m", 0.2796, 0, 0.6519]], "relaxed_in": "r²SCAN+rVV10", "starting_structure": "a calculated one from the Alexandria database"}, "ground_state": {"method": "r²SCAN+rVV10", "program": "dft", "energy_above_hull_meV_per_atom": 74, "magnetic_order": "none"}, "notes_on_the_results": {"notes": ["Every transition is moved up by 0.62 eV, which makes the least direct gap 2.45 eV, as in HSE06. The band gap in HSE06 is 2.32 eV, and without phonons nothing is absorbed between the two.", "The transition across r²SCAN+rVV10's least direct gap, at a point near k = (0.24, 0, 0.12), is weak: its Kane energy 2|p|²/m is 0.36 eV, as a mean over polarisations. The first transition at that point whose mean Kane energy is 1 eV or more lies 1.60 eV higher.", "Some polarisation reaches 1 per μm at 2.47 eV, and at 2.89 eV all of them do, a spread of 0.43 eV. The first polarisation lies along b and the last nearly perpendicular to the ab plane, 90° apart.", "Up to 9 eV, the mean ε₂, smoothed by 0.1 eV, has peaks of 1.7 at 3.1 eV, 5.3 at 5.2 eV, 6.0 at 6.2 eV and 5.3 at 7.8 eV.", "The mean index rises by 0.1631 from 656 to 486 nm, for an Abbe number of 8.1, which doesn't count, since the crystal absorbs at or near those wavelengths.", "Sunlight (AM1.5G) offers 8.7 mA/cm² above the band gap of 2.32 eV, of which a film 500 nm thick on a mirror, with no reflection at its front, absorbs 5.4 by direct transitions. With only the radiative loss of a perfect absorber with that gap, a film's efficiency would be 10.0%."]}, "run_times": {"this_property": ["HSE06 single point with band energies (6 atoms, 64 k-points, bands at 4 k-points): 20 s on 16 vCPUs (Intel Xeon).", "r²SCAN+rVV10 single point with independent-particle optics (6 atoms, 96 k-points, 48-point k-mesh for the optics, 73 bands, k·p interpolation between the k-points): 60 s on 4 vCPUs (Intel Xeon).", "r²SCAN+rVV10 single point with independent-particle optics (6 atoms, 96 k-points, 1 k-point for the optics, 12 empty bands): 18 s on 4 vCPUs (Intel Xeon).", "Together these used 11 vCPU-minutes."]}}